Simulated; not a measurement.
{"formula": "LaRhS3", "space_group": "Pnma", "property": "effective masses", "method": {"name": "r²SCAN without spin–orbit coupling or phonons, as the bare bands' conductivity masses, averaged over each edge's carriers at 300 K", "program": "The DFT code and BoltzTraP2 26.3.1", "known_error": "We have no test on the edges of a gap that may lie between d levels, whose masses depend strongly on the functional."}, "notes": ["A carrier's mass is the harmonic mean over directions.", "The distance to the next band is the least at one k-point, among the states within 0.1 eV of the edge.", "Coordinates of k are in the reciprocal axes of the conventional cell."], "caution": "Some of these results are doubtful; see the notes after them.", "values": {"electron_mass_mₑ": 0.82, "electron_masses_by_direction_mₑ": {"along b": 0.54, "along c": 0.83, "along a": 1.7}, "electron_density_of_states_mass_mₑ": 2.5, "effective_density_of_conduction_states_at_300_K_per_cm3": 9.7e+19, "conduction_bottom_at": "near k = (0, 0.31, 0.43)", "distance_to_the_next_conduction_band_eV": 0.0, "hole_mass_mₑ": 1.3, "hole_masses_by_direction_mₑ": {"along b": 0.73, "along c": 1.9, "along a": 2.9}, "hole_density_of_states_mass_mₑ": 2.9, "effective_density_of_valence_states_at_300_K_per_cm3": 1.2e+20, "valence_top_at": "near k = (0.2, 0, 0.22)", "distance_to_the_next_valence_band_eV": 0.0}, "structure": {"cell": {"a": 7.827, "b": 3.829, "c": 13.073}, "sites": [["La", "4c", 0.0987, 0.25, 0.1708], ["Rh", "4c", 0.3307, 0.25, 0.9498], ["S", "4c", -0.002, 0.25, 0.4006], ["S", "4c", 0.1849, 0.25, 0.7879], ["S", "4c", 0.3395, 0.25, 0.5013]], "relaxed_in": "r²SCAN", "starting_structure": "a calculated one from the Alexandria database"}, "ground_state": {"method": "r²SCAN", "program": "dft", "energy_above_hull_meV_per_atom": 8, "magnetic_order": "none"}, "notes_on_the_results": {"notes": ["HSE06 puts the conduction bottom at Γ, so the electrons' masses may differ from these.", "HSE06 puts the valence top at Γ, so the holes' masses may differ from these.", "The remaining notes are on the crystal's structure and ground state.", "At its size, the gap in r²SCAN is typically 20 to 40% too narrow, by our tests, and can be under half the real one."]}, "run_times": {"this_property": ["r²SCAN single point with band energies, 6 runs (20 atoms, 60 k-points): from 14 s (bands at 38 k-points) to 34 s (bands at 320 k-points) on 16 vCPUs (AMD EPYC), summing to 2.7 min.", "r²SCAN single point with band energies (20 atoms, 60 k-points, bands at 1 k-point): 16 s on 4 vCPUs (AMD EPYC).", "BoltzTraP2, band interpolation and Boltzmann transport (20 atoms, 8 bands, 686 irreducible k-points): 13 s on 4 vCPUs (Intel Xeon).", "Together these used 45 vCPU-minutes."]}}